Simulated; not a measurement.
{"formula": "SrCaU2O8", "space_group": "R-3m", "property": "relaxed structure and formation energy", "method": {"name": "r²SCAN", "program": "dft", "known_error": "On compounds of Pa to Cm in our tests, with or without rVV10, it missed over 50 measured formation enthalpies by 0.07 to 0.08 eV per atom and 147 volumes by 2.2% on average. Its competing phases and elements may have used any of our builds. Put on one zero, their energies agreed within 0.13 meV per atom in nine of ten, but about one magnetic run in fifty ended in another state."}, "notes": ["A learned potential took the relaxation's first steps, and DFT finished it. No distortion of lower symmetry was looked for, except any that an order of spins or orbitals brings, so the crystal may be unstable against one.", "The values with spin–orbit coupling rest on a further run, with no atom moved. All the others leave it out. With Pa to Cm we haven't tested the coupling's effect on the formation energy against measurement, and it can differ much between functionals and between programs.", "The hull is built from a list of measured and predicted phases of these elements, in the same method. Most of those were relaxed by a learned potential and then loosely by DFT, which in a few left the potential's cell as it was.", "In our tests the cohesive energies of Th to Cm missed by up to 1 eV per atom.", "A label such as O1 counts that element's sites, in the structure's order.", "The formation energy is relative to fcc Sr (ferromagnetic in r²SCAN, unlike the real metal; the moments lower that metal by about 8 meV per Sr atom), fcc Ca, α-U and O₂ molecules.", "Our list of phases has no other structure of this formula, so none was compared.", "The relaxed crystal is itself among the listed phases, one from the Materials Project.", "Uranium has no stable isotope, so this crystal is radioactive.", "Where empty 5f levels set the gap, that in r²SCAN can be far narrower than a hybrid functional's, and we haven't tested it against measurement.", "With spin–orbit coupling a gap in r²SCAN is usually too narrow, so it needn't be nearer the real one than the gap without."], "structure": {"cell": {"a": 3.898, "c": 36.173}, "sites": [["Sr", "3a", 0, 0, 0], ["Ca", "3b", 0, 0, 0.5], ["U", "6c", 0, 0, 0.2474], ["O", "6c", 0, 0, 0.0721], ["O", "6c", 0, 0, 0.1932], ["O", "6c", 0, 0, 0.302], ["O", "6c", 0, 0, 0.4335]], "relaxed_in": "r²SCAN", "before_relaxation": {"source": "a calculated one from the Materials Project", "space_group": "R-3m", "cell": {"a": 3.912, "c": 36.701}, "sites": [["Sr", "3a", 0, 0, 0], ["Ca", "3b", 0, 0, 0.5], ["U", "6c", 0, 0, 0.248], ["O", "6c", 0, 0, 0.0715], ["O", "6c", 0, 0, 0.1938], ["O", "6c", 0, 0, 0.3022], ["O", "6c", 0, 0, 0.4328]]}}, "values": {"formation_energy_eV_per_atom": -3.464, "energy_above_hull_meV_per_atom": 1, "cohesive_energy_eV_per_atom": 6.59, "band_gap_eV": 2.41, "gap_is_direct": false, "least_direct_gap_eV": 2.71, "density_g_per_cm3": 7.66, "volume_Å3_per_atom": 13.22, "magnetic_order": "none", "formation_energy_with_spin_orbit_eV_per_atom": -3.498, "band_gap_with_spin_orbit_eV": 2.24, "least_direct_gap_with_spin_orbit_eV": 2.5, "dimensions_of_bonding": 3, "is_polar": false, "nearest_neighbours_Å": {"U–O": 1.96, "Ca–O": 2.41, "Sr–O": 2.52}, "neighbours": {"Sr": "8 O (6 at 2.52 and 2 at 2.61 Å)", "Ca": "8 O (2 at 2.41 and 6 at 2.45 Å) [CaO₈ cube]", "U": "8 O (1 at 1.96, 1 at 1.97 and 6 at 2.31 Å, the nearest two 180° apart) [distorted UO₈ cube]", "O1": "3 U at 2.31 Å and 1 Sr at 2.61 Å", "O2": "1 U at 1.96 Å and 3 Ca at 2.45 Å", "O3": "1 U at 1.97 Å and 3 Sr at 2.52 Å", "O4": "3 U at 2.31 Å and 1 Ca at 2.41 Å"}, "shortest_distances_of_other_pairs_Å": {"Ca–U": 3.69, "Sr–U": 3.84, "Sr–Sr": 3.9, "Ca–Ca": 3.9, "U–U": 3.9}, "lowest_mixture_of_other_formulas": [{"formula": "CaUO4", "space_group": "R-3m", "share_of_atoms": 0.5, "formation_energy_eV_per_atom": -3.479, "structure_is_from": "the Materials Project"}, {"formula": "SrUO4", "space_group": "R-3m", "share_of_atoms": 0.5, "formation_energy_eV_per_atom": -3.451, "structure_is_from": "the Materials Project"}], "energy_above_that_mixture_meV_per_atom": 1}, "notes_on_the_results": {"notes": ["Through its 8 O, Sr shares edges with 6 Sr and 6 U. Through its 8 O, Ca shares edges with 6 Ca and 6 U. Through its 8 O, U shares edges with 3 Sr, 3 Ca and 6 U.", "No moments survive from a start with parallel spins.", "The band gap is indirect, from a point near k = (0.21, 0, 1.18) to the zone-boundary point k = (0, 0.5, 1). The least direct gap lies at a point near k = (0.23, 0.08, 1.34). Here k is in the reciprocal axes of the conventional cell."]}, "run_times": {"relaxation_and_ground_state": ["r²SCAN single point, 3 runs (12 atoms): from 5 s (49 k-points) to 9 s (256 k-points) on 4 vCPUs, summing to 21 s.", "r²SCAN relaxation (12 atoms, 100 k-points, 7 steps): 24 s on 4 vCPUs (AMD EPYC 9R45).", "r²SCAN single point with band energies, 3 runs (12 atoms, 100 k-points): from 8 s (bands at 26 k-points) to 16 s (bands at 59 k-points) on 4 vCPUs, summing to 34 s.", "r²SCAN+SOC single point with band energies, 2 runs (12 atoms, 49 k-points): 11 s (bands at 11 k-points) and 33 s (with a search for the band edges over many further k-points) on 4 vCPUs.", "Together these used 8.2 vCPU-minutes."]}}